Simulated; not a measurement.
{"formula": "Mo2NiB2", "space_group": "P4/mbm", "property": "optical response and colour of a metal", "method": {"name": "r²SCAN", "program": "dft", "known_error": "In our tests on 21 metals, its reflectance near 633 nm missed the measured one by 4 percentage points in the median, but by 19 to 28 in copper, TiN and AuAl₂, and in an earlier test by 38 in VN."}, "notes": ["The spectrum is that of independent particles, without local fields or spin–orbit coupling. The free electrons' damping isn't calculated, but taken as 0.1 eV. The transitions between bands are smeared by 0.1 eV, and their lifetimes, which would smooth peaks and dips, are left out.", "A reflectance is a flat surface's at normal incidence, and the colour is that of its mirror reflection in daylight. They and ε are means over polarisations. The film is free-standing and has that mean ε, and the sunlight is AM1.5G. The sphere is far smaller than the wavelength, and a value for a range is a mean over photon energy.", "The lowest plasmon is taken as the first energy at which ε₁ rises through zero with an ε₂ under 2, or under 5 if that zero is sharp."], "values": {"unscreened_plasma_energy_of_free_electrons_eV": 4.25, "least_unscreened_plasma_energy_over_polarisations_eV": 4.0, "polarisation_of_plasmon_and_onset": "none, as they are those of the mean ε", "lowest_plasmon_eV": null, "interband_onset_eV": null, "reflectance_percent": {"450 nm": 54, "550 nm": 53, "633 nm": 57, "650 nm": 59}, "permittivity_at_633_nm": {"ε1": -0.42, "ε2": 26}, "interband_ε2": {"0.5 eV": 65, "0.75 eV": 42, "1 eV": 37, "1.25 eV": 36, "1.5 eV": 34, "2 eV": 24, "3 eV": 22, "5 eV": 13}, "plasmonic_quality_−ε1/ε2_at_633_nm": 0.02, "colour_CIELAB": {"L*": 78, "a*": 3, "b*": 0, "C*": 3}, "sunlight_absorbed_by_an_opaque_piece_percent": 41, "daylight_through_a_10_nm_film_percent": 19, "width_of_hyperbolic_range_eV": 0.0, "absorption_of_a_small_sphere_in_water_um2_per_um3": {"400 to 700 nm": 11, "700 to 1350 nm": 3.8}, "mean_interband_ε2_from_800_to_2500_nm": 41}, "structure": {"cell": {"a": 5.673, "c": 3.192}, "sites": [["Mo", "4g", 0.1784, 0.6784, 0], ["Ni", "2b", 0, 0, 0.5], ["B", "4h", 0.3877, 0.8877, 0.5]], "relaxed_in": "r²SCAN", "starting_structure": "a calculated one from the Alexandria database"}, "ground_state": {"method": "r²SCAN", "program": "dft", "energy_above_hull_meV_per_atom": 65, "magnetic_order": "none"}, "notes_on_the_results": {"notes": ["The free electrons' plasma energy is 4.25 eV (4.4 across c and 4.0 along c). The mean ε₁ first rises through zero at 0.86 eV, but with an ε₂ of 43 that is too damped to count as a plasmon. The mean ε has no plasmon up to 24 eV.", "Up to 8 eV, the mean ε₂ of the transitions between bands has a local peak of 11 at 6.3 eV. It is already over 1 at 0.3 eV, the lowest energy that is looked at, so no onset is given.", "At 633 nm, by axis, ε is −1.0 + 28i across c and 0.82 + 20i along c. Depending on the polarisation, it reflects 60% across c and 53% along c, a contrast of 7 points.", "The absorption of a small sphere of it in water has no strong, clear peak between 0.5 and 5 eV, but rises to 39 μm² per μm³ by 5 eV. The sphere's plasmon needs ε₁ near −3.5 and a small ε₂.", "From 3.65 eV to 4.51 eV, ε₁ is negative for one polarisation and positive for another, and that is the widest of several such stretches. But to count as hyperbolic it has to be larger in size than ε₂ in both, and no such range is 0.05 eV wide. Within that stretch it comes nearest at 4.20 eV, where ε is 1.4 + 14i across c and −1.3 + 12i along c.", "The remaining notes are on the crystal's structure and ground state.", "The crystal lies 65 meV per atom above another structure of this formula, a measured one (COD 1510766) in space group Immm."]}, "run_times": {"this_property": ["r²SCAN single point with independent-particle optics (10 atoms, 576 k-points, 288-point k-mesh for the optics, 119 bands, k·p interpolation between the k-points): 1.9 min on 4 vCPUs (Intel Xeon)."]}}